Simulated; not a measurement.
{"formula": "La3Te4", "space_group": "I-43d", "property": "the elastic constants, and the bulk, shear and Young's moduli, in a hybrid", "method": {"name": "small strains in a hybrid, starting from the crystal as relaxed in PBE0", "program": "dft", "run_in": "PBE0", "as_run": ["The DFT code strained the relaxed crystal in PBE0. Its stresses are corrected for a coarse k-mesh by runs of r²SCAN. r²SCAN has next to no gap there, so that correction is rough. With unscreened exchange a metal's shear constants may be further off."], "in_general": "The crystal is strained slightly along each independent direction, in the hybrid that relaxed it and its own magnetic order. Each cell's atoms are relaxed on a coarse k-mesh, and r²SCAN's change of stress on a fine one corrects for that, except in a magnetic or correlated insulator, or where a strain nearly closes r²SCAN's gap. The moduli are Hill's means at 0 K. The DFT code relaxes the crystal and each strained cell's atoms, and gives the stresses. Our own scripts combine them and fit the constants.", "caveats": ["Those differ slightly, which adds to the error of any difference between the runs, and can by itself fail a check."]}, "caution": "Some of these results are doubtful; see the notes after them.", "values": {"bulk_modulus_in_GPa": 58, "shear_modulus_in_GPa": 18, "Young's_modulus_in_GPa": 49}, "structure": {"cell": {"a": 9.653}, "sites": [["La", "12a", 0.375, 0, 0.25], ["Te", "16c", 0.0757, 0.0757, 0.0757]], "relaxed_in": "PBE0", "starting_structure": "a measured one from the Crystallography Open Database"}, "notes_on_the_results": {"notes": ["The DFT code strained the relaxed crystal in PBE0. Its stresses are corrected for a coarse k-mesh by runs of r²SCAN. r²SCAN has next to no gap there, so that correction is rough. With unscreened exchange a metal's shear constants may be further off.", "Elastic constants in GPa (atoms relaxed under strains of about 2%): C₁₁ = 76.6, C₁₂ = 48.6, C₄₄ = 21.1.", "A polycrystal, by Hill's mean: bulk modulus 57.9 GPa, shear modulus 17.9 GPa, Young's modulus 48.7 GPa, Poisson's ratio 0.36.", "A strain moves atoms by up to 0.12 Å, so a constant may depend on the strain's size.", "With 27 k-points on the coarse mesh in place of 8, the bulk and shear moduli are 59.0 and 16.3 GPa, and single strains' stiffnesses move by up to 13%.", "Held at the hybrid's lattice and not its own, and with its atoms relaxed, r²SCAN gives a bulk modulus of 58.8 GPa and a shear modulus of 25.0 GPa."], "on_the_method": {"caveats": ["With 27 k-points on the coarse mesh in place of 8, the bulk and shear moduli are 59.0 and 16.3 GPa, and single strains' stiffnesses move by up to 13%."]}}, "run_times": {"this_calculation": ["r²SCAN relaxation in a fixed cell for the elastic constants, 3 runs (14 atoms, 7×7×7 k-mesh): from 51 s (3 steps) to 3.5 min (6 steps) on 16 vCPUs (AMD EPYC), summing to 6.5 min.", "PBE0 relaxation in a fixed cell for the elastic constants, 2 runs (14 atoms, 2×2×2 k-mesh, 6 steps): 4.5 to 5.5 min each on 16 vCPUs (Intel Xeon).", "r²SCAN single point for the elastic constants, 4 runs (14 atoms): from 8 s (2×2×2 k-mesh) to 22 s (3×3×3 k-mesh) on 4 vCPUs, summing to 60 s.", "r²SCAN single point for the elastic constants, 2 runs (14 atoms, 7×7×7 k-mesh): 27 to 49 s each on 16 vCPUs.", "PBE0 single point for the elastic constants, 2 runs (14 atoms, 3×3×3 k-mesh): 2.2 to 3.6 min each on 16 vCPUs.", "Together these used 6.4 vCPU-hours."]}}